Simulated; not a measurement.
{"property": "the formation energy and dipole of a step, from a vicinal face", "crystal": "fcc Co", "terrace": "(100)", "step": "the step along [011]", "vicinal_face": "(3 -1 1)", "PBEsol_sizes_ang": {"terraces' width": 3.67, "step's period": 2.45, "step's height": 1.73}, "series": ["The step along [011] on fcc Co(100), by the terraces' width", "The step along [011] between (100) terraces, on the (3 -1 1) faces of fcc crystals, by the crystal"], "method": "Plane-wave PAW DFT in VASP 6.6.1, in r²SCAN+rVV10, PBEsol, RPBE and LDA, with the dataset Co (made for PBE), a cutoff of 400 eV and 0.3 eV of first-order Methfessel–Paxton smearing, from which the energies are extrapolated to none. In rVV10, b is 11.95. PBEsol relaxed the atoms, keeping their symmetry, until no force passed 0.004 eV/Å, with rough real-space projectors and 72 k-points in the whole zone. Each method's energy is a single point on that structure, stretched to the method's own bulk lattice, on 392 k-points in PBEsol and as dense a mesh in the others. Each slab's energy includes a small correction for the truncation of its Ewald sum. The runs began ferromagnetic, with collinear spins. There is no spin–orbit, zero-point or thermal term. No reconstruction was tried, though some real faces and edges have one.", "definitions": "A vicinal face is a regular staircase of terraces and steps, each one layer high. The step's energy is the face's energy less that of its terraces, for each period or length of step, so it includes the steps' interaction at this spacing. The terraces' part is read from a straight line through the energies of relaxed flat slabs of 5 to 15 layers, whose single points have 2048 k-points, at as many Co atoms for the area projected on the terrace. That fit, and the mean that gives the terrace's work function, weight the thicker slabs more. The dipole is the fall in the work function from the flat terrace's, times the face's area for each period of step and the vacuum's permittivity, and is positive with its positive end outward. Each slab was cut from the bulk crystal with a centre of inversion, so that its two faces are alike, and no atom is held. Lengths are in Å, and atoms are listed from the outermost in. Neighbours are those within 2.94 Å as cut. An atom's move and the mean change in its distances to them are from the slab as cut. Its d centre is the mean energy of its filled d states, relative to the Fermi level. Its moment is that within its PAW sphere.", "known_errors": "This method missed our check against 13 measured step energies, some of which are free energies at high temperature. r²SCAN+rVV10's median error was 17% (PBEsol 11%, LDA 14%, RPBE 41%), within our mark of 20%, but only 61% of clearly different pairs came in the right order, where we asked for 80%. Its eight values on Cu, Ag, Pt and Pb were all within 20%, and two on TiN(100) within 31%. On Nb(110) it was five times the measured value, whose surface probably held oxygen. Its dipoles were 28% under the measured one on Cu(111), and 76% under on Pt(111). In PBEsol tests, steps' energies on Cu(111), Cu(100), Ru(0001), Mo(110) and Ir(111) stayed within ±1.5% in slabs 16 to 24 Å thick. Al's were up to 17% higher at 18 Å than at 24 Å with a denser k-mesh and wider smearing, and their dipoles were up to 3.5 times as large, or of the other sign. From 24 to 36 Å, four of Al's then stayed within ±3%, though their dipoles still moved by 10 to 28%. One on Ir(110) varied by ±9% from 18 to 30 Å, one on Pb(100) by ±10% from 18 to 24 Å, and one on Pb(111) by ±13% from 18 to 36 Å. On wide terraces of Cu and Ag, a k-mesh 1.7 times as dense each way moved them by 1 to 3%. Relaxing in each method moved those on Cu, Ru, Mo and TiN(100) by at most 0.5%. None of 13 steps found a lower structure when shaken in a cell twice as long. For cobalt, r²SCAN+rVV10 may be unreliable. Unlike PBEsol, RPBE and the LDA, it puts the fcc crystal below the hcp one in our runs, and its energies of steps on fcc Co(100) are 53 to 71% above PBEsol's.", "step_energy_meV_per_period": {"r²SCAN+rVV10": 324, "PBEsol": 189, "RPBE": 161, "LDA": 196}, "step_energy_meV_per_ang": {"r²SCAN+rVV10": 130.7, "PBEsol": 77.2, "RPBE": 64.0, "LDA": 81.0}, "agreement": "The methods agree on its sign, and their range is 75% of their mean.", "changes_in_PBEsol's_energy_per_period_in_numerical_checks": {"a slab about 13 Å thick in place of 18": "+2 meV (1%)", "a k-mesh about 1.25 times as coarse each way": "-1 meV (1%)", "the two flat slabs of the nearest thicknesses in place of the line through all": "+0 meV (0%)"}, "vicinal_face's_surface_energy_J_per_m2": {"r²SCAN+rVV10": 3.019, "PBEsol": 2.963, "RPBE": 2.227, "LDA": 3.24}, "vicinal_face's_work_function_eV": {"r²SCAN+rVV10": 4.56, "PBEsol": 4.56, "RPBE": 4.24, "LDA": 4.87}, "step_dipole_debye_per_period": {"r²SCAN+rVV10": -0.028, "PBEsol": 0.057, "RPBE": 0.032, "LDA": 0.061}, "change_in_PBEsol's_dipole_on_the_thinner_slab": "-0.001 debye (1%)", "in_PBEsol": {"missing_neighbours_per_period_beyond_the_terraces'": 1.0, "estimate_from_the_terrace's_energy_and_square_roots_of_neighbour_counts_meV_per_period": 288, "fall_in_the_step's_energy_by_relaxation_meV_per_period": 43, "slab": {"face": "(3 -1 1)", "atoms": {"Co": 16}, "thickness_in_the_terrace's_layers": 10.7, "cell_ang": [[2.448, 0.0, 0.0], [1.224, 4.06, 0.0], [0.0, 0.0, 27.7]], "upper_face's_atoms_that_lack_neighbours": ["Co at 2.45 0.36 21.57; 7 neighbours; moved by +0.00 -0.01 -0.11; bonds -2.1%; d centre -2.06 eV; 1.83 μB", "Co at 1.22 2.22 20.69; 10 neighbours; moved by +0.00 +0.00 +0.05; bonds -0.3%; d centre -2.17 eV; 1.69 μB"]}}, "terrace's_surface_energy_J_per_m2": {"r²SCAN+rVV10": 2.775, "PBEsol": 2.939, "RPBE": 2.19, "LDA": 3.225}, "terrace's_work_function_eV": {"r²SCAN+rVV10": 4.45, "PBEsol": 4.78, "RPBE": 4.36, "LDA": 5.1}, "bulk_lattices_ang": {"r²SCAN+rVV10": {"a": 3.503}, "PBEsol": {"a": 3.462}, "RPBE": {"a": 3.552}, "LDA": {"a": 3.426}}, "bulk_moments_muB": {"r²SCAN+rVV10": 1.88, "PBEsol": 1.62, "RPBE": 1.7, "LDA": 1.53}, "run_times": ["r²SCAN+rVV10 fit of a bulk lattice, in VASP (1 atoms): 258 s on 16 vCPUs (AMD EPYC).", "PBEsol fit of a bulk lattice, in VASP (1 atoms): 46 s on 16 vCPUs (Intel Xeon).", "RPBE fit of a bulk lattice, in VASP (1 atoms): 104 s on 16 vCPUs (AMD EPYC).", "LDA fit of a bulk lattice, in VASP (1 atoms): 99 s on 16 vCPUs (AMD EPYC).", "PBEsol relaxation of a slab, in VASP, 13 runs (5 to 16 atoms): 171 to 1,875 s each on 16 vCPUs (AMD EPYC, Intel Xeon).", "r²SCAN+rVV10 single point of a slab, in VASP, 13 runs (5 to 16 atoms): 587 to 11,012 s each on 16 vCPUs (AMD EPYC, Intel Xeon).", "PBEsol single point of a slab, in VASP, 17 runs (5 to 16 atoms): 265 to 3,512 s each on 16 vCPUs (AMD EPYC, Intel Xeon).", "RPBE single point of a slab, in VASP, 12 runs (5 to 16 atoms): 239 to 3,030 s each on 16 vCPUs (AMD EPYC, Intel Xeon).", "LDA single point of a slab, in VASP, 13 runs (5 to 16 atoms): 192 to 3,329 s each on 16 vCPUs (AMD EPYC, Intel Xeon)."]}